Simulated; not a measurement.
{"formula": "AgGaTe2", "space_group": "I-42d", "property": "optical phonons", "units": {"highest phonon at Γ without LO–TO splitting": "cm⁻¹"}, "notes": ["The starting structure is a measured one from the Crystallography Open Database, with 8 atoms in the primitive cell.", "A method without structure_from relaxed the crystal itself. Its time sums all of its runs on this crystal, with any search of magnetic orders. A method with structure_from starts from that ground state, whose runs its time leaves out, and so does one with relaxed_again_from, which then relaxes the crystal by its own method. Runs on elements and free atoms, which many crystals share, are mostly left out too. Machines differ, so like runs' times can differ severalfold. K-points are counted before symmetry."], "notes_on_several_methods": [{"methods": ["B3LYP", "HSE06", "HSE06+D3", "HSEsol", "PBE0", "r²SCAN0", "r²SCANh"], "note": "The force constants come from a coarser k-mesh than usual, and are corrected by the change that r²SCAN shows between the two."}], "calculated": {"learned potentials": [{"method": "PET-MAD, harmonic, on a structure that the potential relaxed and DFT didn't", "program": "the learned potential PET-MAD", "relaxed_again_from": "r²SCAN+rVV10", "calculation": "harmonic phonons in a learned potential", "values": {"highest phonon at Γ without LO–TO splitting": 194}, "vCPU_hours": 0.058, "longest_run": "phonopy, phonon spectrum and thermal properties from given force constants (8 atoms): 2 s on 4 vCPUs (AMD EPYC)"}, {"method": "PET-OMAD, harmonic, on a structure that the potential relaxed and DFT didn't", "program": "the learned potential PET-OMAD", "relaxed_again_from": "r²SCAN+rVV10", "calculation": "harmonic phonons in a learned potential", "values": {"highest phonon at Γ without LO–TO splitting": 199}, "vCPU_hours": 0.029, "longest_run": "phonopy, phonon spectrum and thermal properties from given force constants (8 atoms): 1 s on 4 vCPUs (AMD EPYC)"}, {"method": "PET-OMat, harmonic, on a structure that the potential relaxed and DFT didn't", "program": "the learned potential PET-OMat", "relaxed_again_from": "r²SCAN+rVV10", "calculation": "harmonic phonons in a learned potential", "values": {"highest phonon at Γ without LO–TO splitting": 190}, "vCPU_hours": 0.043, "longest_run": "phonopy, phonon spectrum and thermal properties from given force constants (8 atoms): 1 s on 4 vCPUs (AMD EPYC)"}], "the local density approximation": [{"method": "LDA", "program": "our DFT code", "structure_from": "LDA", "calculation": "lattice dynamics at Γ", "values": {"highest phonon at Γ without LO–TO splitting": 206}, "vCPU_hours": 2.1, "longest_run": "Our DFT code, LDA DFPT Γ-point phonons with their ground state (8 atoms, 800 k-points): 6.7 min on 16 vCPUs (AMD EPYC)"}], "GGAs": [{"method": "AM05", "program": "VASP 6.6.1", "structure_from": "AM05", "calculation": "lattice dynamics at Γ", "values": {"highest phonon at Γ without LO–TO splitting": 198}}, {"method": "BLYP", "program": "our DFT code", "structure_from": "BLYP", "calculation": "lattice dynamics at Γ", "values": {"highest phonon at Γ without LO–TO splitting": 174}, "vCPU_hours": 0.95, "longest_run": "Our DFT code, BLYP DFPT Γ-point phonons with their ground state (8 atoms, 392 k-points): 3.5 min on 16 vCPUs (AMD EPYC)"}, {"method": "PBE", "program": "our DFT code", "structure_from": "PBE", "calculation": "lattice dynamics at Γ", "values": {"highest phonon at Γ without LO–TO splitting": 190}, "vCPU_hours": 1.9, "longest_run": "Our DFT code, PBE DFPT Γ-point phonons with their ground state (8 atoms, 600 k-points): 5.0 min on 16 vCPUs (AMD EPYC)"}, {"method": "PBEsol", "program": "our DFT code", "structure_from": "PBEsol", "calculation": "lattice dynamics at Γ", "values": {"highest phonon at Γ without LO–TO splitting": 200}, "vCPU_hours": 2.5, "longest_run": "Our DFT code, PBEsol DFPT Γ-point phonons with their ground state (8 atoms, 800 k-points): 8.4 min on 16 vCPUs (AMD EPYC)"}, {"method": "PBEsol, harmonic, on the crystal relaxed again in that", "program": "our DFT code", "relaxed_again_from": "r²SCAN+rVV10", "calculation": "harmonic phonons", "caution": "Some of these results are doubtful; see the notes after them.", "values": {"highest phonon at Γ without LO–TO splitting": 200}, "vCPU_hours": 4.8, "longest_run": "Our DFT code, PBEsol single point (16 atoms, 256 k-points): 47 s on 16 vCPUs (AMD EPYC)", "notes_on_the_results": {"notes": ["The band gap in PBEsol is too small for Born charges, so the LO–TO splitting is left out near Γ, and the top of each band of modes may be too low."]}}, {"method": "revPBE", "program": "our DFT code", "structure_from": "revPBE", "calculation": "lattice dynamics at Γ", "values": {"highest phonon at Γ without LO–TO splitting": 185}, "vCPU_hours": 4.0, "longest_run": "Our DFT code, revPBE DFPT Γ-point phonons with their ground state (8 atoms, 600 k-points): 14 min on 16 vCPUs (Intel Xeon)"}, {"method": "RPBE", "program": "our DFT code", "structure_from": "RPBE", "calculation": "lattice dynamics at Γ", "values": {"highest phonon at Γ without LO–TO splitting": 183}, "vCPU_hours": 2.0, "longest_run": "Our DFT code, RPBE DFPT Γ-point phonons with their ground state (8 atoms, 600 k-points): 6.6 min on 16 vCPUs (AMD EPYC)"}], "GGAs with dispersion forces": [{"method": "BEEF-vdW", "program": "VASP 6.6.1", "structure_from": "BEEF-vdW", "calculation": "lattice dynamics at Γ", "values": {"highest phonon at Γ without LO–TO splitting": 186}}, {"method": "optB86b-vdW", "program": "VASP 6.6.1", "structure_from": "optB86b-vdW", "calculation": "lattice dynamics at Γ", "values": {"highest phonon at Γ without LO–TO splitting": 196}}, {"method": "optB88-vdW", "program": "VASP 6.6.1", "structure_from": "optB88-vdW", "calculation": "lattice dynamics at Γ", "values": {"highest phonon at Γ without LO–TO splitting": 191}}, {"method": "PBE+D3", "program": "our DFT code", "structure_from": "PBE+D3", "calculation": "lattice dynamics at Γ", "values": {"highest phonon at Γ without LO–TO splitting": 202}, "vCPU_hours": 4.6, "longest_run": "Our DFT code, PBE+D3 DFPT Γ-point phonons with their ground state (8 atoms, 800 k-points): 15 min on 16 vCPUs (AMD EPYC)"}, {"method": "rev-vdW-DF2", "program": "VASP 6.6.1", "structure_from": "rev-vdW-DF2", "calculation": "lattice dynamics at Γ", "values": {"highest phonon at Γ without LO–TO splitting": 194}}, {"method": "revPBE+D3", "program": "our DFT code", "structure_from": "revPBE+D3", "calculation": "lattice dynamics at Γ", "caution": "Some of these results are doubtful; see the notes after them.", "values": {"highest phonon at Γ without LO–TO splitting": 209}, "vCPU_hours": 3.7, "longest_run": "Our DFT code, revPBE+D3 DFPT Γ-point phonons with their ground state (8 atoms, 800 k-points): 13 min on 16 vCPUs (Intel Xeon)", "notes_on_the_results": {"notes": ["The lowest frequency is too near zero to tell whether the crystal would distort, since for such a vibration a real one under 20 cm⁻¹ can't be told from an imaginary one."]}}, {"method": "rVV10", "program": "VASP 6.6.1", "structure_from": "rVV10", "calculation": "lattice dynamics at Γ", "values": {"highest phonon at Γ without LO–TO splitting": 187}}, {"method": "vdW-DF-cx", "program": "VASP 6.6.1", "structure_from": "vdW-DF-cx", "calculation": "lattice dynamics at Γ", "values": {"highest phonon at Γ without LO–TO splitting": 199}}, {"method": "vdW-DF2", "program": "VASP 6.6.1", "structure_from": "vdW-DF2", "calculation": "lattice dynamics at Γ", "values": {"highest phonon at Γ without LO–TO splitting": 169}}, {"method": "vdW-DF3-opt2", "program": "VASP 6.6.1", "structure_from": "vdW-DF3-opt2", "calculation": "lattice dynamics at Γ", "values": {"highest phonon at Γ without LO–TO splitting": 195}}], "meta-GGAs": [{"method": "LAK", "program": "VASP 6.6.1", "structure_from": "LAK", "calculation": "lattice dynamics at Γ", "values": {"highest phonon at Γ without LO–TO splitting": 193}}, {"method": "MS2", "program": "VASP 6.6.1", "structure_from": "MS2", "calculation": "lattice dynamics at Γ", "values": {"highest phonon at Γ without LO–TO splitting": 203}}, {"method": "OFR2", "program": "VASP 6.6.1", "structure_from": "OFR2", "calculation": "lattice dynamics at Γ", "values": {"highest phonon at Γ without LO–TO splitting": 202}}, {"method": "revTPSS", "program": "VASP 6.6.1", "structure_from": "revTPSS", "calculation": "lattice dynamics at Γ", "values": {"highest phonon at Γ without LO–TO splitting": 198}}, {"method": "r²SCAN", "program": "our DFT code", "structure_from": "r²SCAN", "calculation": "lattice dynamics at Γ", "values": {"highest phonon at Γ without LO–TO splitting": 201}, "vCPU_hours": 3.5, "longest_run": "Our DFT code, r²SCAN DFPT Γ-point phonons with their ground state (8 atoms, 600 k-points): 9.9 min on 16 vCPUs (AMD EPYC)"}, {"method": "r²SCAN+D3", "program": "our DFT code", "structure_from": "r²SCAN+D3", "calculation": "lattice dynamics at Γ", "values": {"highest phonon at Γ without LO–TO splitting": 206}, "vCPU_hours": 2.3, "longest_run": "Our DFT code, r²SCAN+D3 DFPT Γ-point phonons with their ground state (8 atoms, 392 k-points): 6.5 min on 16 vCPUs (AMD EPYC)"}, {"method": "r²SCAN+D4", "program": "our DFT code", "structure_from": "r²SCAN+D4", "calculation": "lattice dynamics at Γ", "values": {"highest phonon at Γ without LO–TO splitting": 204}, "vCPU_hours": 1.3, "longest_run": "Our DFT code, r²SCAN+D4 finite-difference Γ-point phonons with their ground state (8 atoms, 800 k-points): 3.8 min on 16 vCPUs (AMD EPYC)"}, {"method": "r²SCAN+rVV10", "program": "our DFT code", "structure_from": "r²SCAN+rVV10", "calculation": "lattice dynamics at Γ", "values": {"highest phonon at Γ without LO–TO splitting": 205}, "vCPU_hours": 2.7, "longest_run": "Our DFT code, r²SCAN+rVV10 finite-difference Γ-point phonons with their ground state (8 atoms, 800 k-points): 6.9 min on 16 vCPUs (AMD EPYC)"}, {"method": "r²SCAN+rVV10, harmonic", "program": "our DFT code", "structure_from": "r²SCAN+rVV10", "calculation": "harmonic phonons", "values": {"highest phonon at Γ without LO–TO splitting": 205}, "vCPU_hours": 20, "longest_run": "Our DFT code, r²SCAN DFPT permittivity and Born charges with their ground state (8 atoms, 800 k-points, 1,920-point k-mesh for the field's response in a reduced basis): 15 min on 32 vCPUs (Intel Xeon)", "notes_on_the_results": {"notes": ["No Born charges could be had, so the LO–TO splitting is left out near Γ, and the top of each band of modes may be too low."]}}, {"method": "SCAN", "program": "VASP 6.6.1", "structure_from": "SCAN", "calculation": "lattice dynamics at Γ", "values": {"highest phonon at Γ without LO–TO splitting": 202}}], "hybrid functionals": [{"method": "B3LYP", "program": "our DFT code", "structure_from": "B3LYP", "calculation": "lattice dynamics at Γ", "values": {"highest phonon at Γ without LO–TO splitting": 191}, "vCPU_hours": 2.1, "longest_run": "Our DFT code, B3LYP DFPT Γ-point phonons with their ground state (8 atoms, 16 k-points): 4.9 min on 16 vCPUs (AMD EPYC)"}, {"method": "HSE06", "program": "our DFT code", "structure_from": "HSE06", "calculation": "lattice dynamics at Γ", "values": {"highest phonon at Γ without LO–TO splitting": 204}, "vCPU_hours": 2.5, "longest_run": "Our DFT code, HSE06 DFPT Γ-point phonons with their ground state (8 atoms, 3×3×3 k-mesh): 5.3 min on 16 vCPUs (AMD EPYC)"}, {"method": "HSE06+D3", "program": "our DFT code", "structure_from": "HSE06+D3", "calculation": "lattice dynamics at Γ", "values": {"highest phonon at Γ without LO–TO splitting": 218}, "vCPU_hours": 2.1, "longest_run": "Our DFT code, HSE06+D3 DFPT Γ-point phonons with their ground state (8 atoms, 3×3×3 k-mesh): 5.0 min on 16 vCPUs (AMD EPYC)"}, {"method": "HSEsol", "program": "our DFT code", "structure_from": "HSEsol", "calculation": "lattice dynamics at Γ", "values": {"highest phonon at Γ without LO–TO splitting": 210}, "vCPU_hours": 2.5, "longest_run": "Our DFT code, HSEsol DFPT Γ-point phonons with their ground state (8 atoms, 3×3×3 k-mesh): 5.6 min on 16 vCPUs (AMD EPYC)"}, {"method": "PBE0", "program": "our DFT code", "structure_from": "PBE0", "calculation": "lattice dynamics at Γ", "values": {"highest phonon at Γ without LO–TO splitting": 205}, "vCPU_hours": 2.0, "longest_run": "Our DFT code, PBE0 DFPT Γ-point phonons with their ground state (8 atoms, 16 k-points): 4.7 min on 16 vCPUs (AMD EPYC)"}, {"method": "r²SCAN0", "program": "our DFT code", "structure_from": "r²SCAN0", "calculation": "lattice dynamics at Γ", "values": {"highest phonon at Γ without LO–TO splitting": 210}, "vCPU_hours": 2.4, "longest_run": "Our DFT code, r²SCAN0 DFPT Γ-point phonons with their ground state (8 atoms, 3×3×3 k-mesh): 6.5 min on 16 vCPUs (AMD EPYC)"}, {"method": "r²SCANh", "program": "our DFT code", "structure_from": "r²SCANh", "calculation": "lattice dynamics at Γ", "values": {"highest phonon at Γ without LO–TO splitting": 205}, "vCPU_hours": 2.0, "longest_run": "Our DFT code, r²SCANh DFPT Γ-point phonons with their ground state (8 atoms, 16 k-points): 4.5 min on 16 vCPUs (AMD EPYC)"}]}, "without_a_value": [{"methods": ["the dielectric response, on PBE in our DFT code"], "why": "It ran, and gave no value of this that we count. Its report says: This tool's values are printed only as calculated, and are too unsure to count as results. In PBE the least direct gap is only 0.18 eV, which is under the limit that we set for relying on the response to a field."}, {"methods": ["the dielectric response, on PBE+D3 in our DFT code", "the dielectric response, on r²SCAN+rVV10 in our DFT code", "the dielectric response, on revPBE+D3 in our DFT code", "the dielectric response, on r²SCAN in our DFT code", "the dielectric response, on r²SCAN+D3 in our DFT code", "the dielectric response, on r²SCAN+D4 in our DFT code"], "why": "It ran, and gave no value of this that we count. Its report says: This tool's values are printed only as calculated, and are too unsure to count as results. The response to a field didn't converge with the k-points."}, {"methods": ["a repeat of the dielectric response, on r²SCAN+rVV10 in our DFT code"], "why": "It ran, and gave no value of this that we count. Its report says: The response to a field didn't converge with the k-points."}, {"methods": ["the dielectric response, on HSE06 in our DFT code", "the dielectric response, on B3LYP in our DFT code"], "why": "It ran, and gave no value of this that we count. Its report says: This tool's values are printed only as calculated, and are too unsure to count as results. The response to a field didn't converge with the k-points of our usual mesh, and no finer one was run."}, {"methods": ["the dielectric response, on HSE06+D3 in our DFT code", "the dielectric response, on PBE0 in our DFT code", "the dielectric response, on r²SCANh in our DFT code"], "why": "It ran, and gave no value of this that we count. Its report says: This tool's values are printed only as calculated, and are too unsure to count as results. The response to a field didn't converge with the k-points of our usual mesh, nor with those of a finer one."}, {"methods": ["the dielectric response, on HSEsol in our DFT code"], "why": "It ran, and gave no value of this that we count. Its report says: This tool's values are printed only as calculated, and are too unsure to count as results. The response to a field didn't converge with the k-points of our usual mesh, and a run on a finer one gave no result. "}, {"methods": ["the dielectric response, on r²SCAN0 in our DFT code"], "why": "It ran, and gave no value of this that we count. Its report says: This tool's values are printed only as calculated, and are too unsure to count as results. The response to a field didn't converge with the k-points of our usual mesh, and a run on a finer one gave no result. "}, {"methods": ["the dielectric response, on LDA in our DFT code"], "why": "It ran, and gave no value of this that we count. Its report says: This tool's values are printed only as calculated, and are too unsure to count as results. In LDA the least direct gap is only 0.26 eV, which is under the limit that we set for relying on the response to a field."}, {"methods": ["the dielectric response, on PBEsol in our DFT code"], "why": "It ran, and gave no value of this that we count. Its report says: This tool's values are printed only as calculated, and are too unsure to count as results. In PBEsol the least direct gap is only 0.27 eV, which is under the limit that we set for relying on the response to a field."}, {"methods": ["the dielectric response, on RPBE in our DFT code"], "why": "It ran, and gave no value of this that we count. Its report says: This tool's values are printed only as calculated, and are too unsure to count as results. In RPBE the least direct gap is only 0.18 eV, which is under the limit that we set for relying on the response to a field."}, {"methods": ["the dielectric response, on revPBE in our DFT code"], "why": "It ran, and gave no value of this that we count. Its report says: This tool's values are printed only as calculated, and are too unsure to count as results. In revPBE the least direct gap is only 0.18 eV, which is under the limit that we set for relying on the response to a field."}, {"methods": ["the dielectric response, on BLYP in our DFT code"], "why": "Our set-up doesn't run it: A permittivity needs an insulator, and this crystal has no gap, or almost none. That goes by its ground state in BLYP, and not by the real crystal."}, {"methods": ["lattice dynamics at Γ, on r²SCAN-L in VASP"], "why": "It gave no result. The electrons did not reach self-consistency in VASP."}]}